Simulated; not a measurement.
{"formula": "ScPdAuAl", "space_group": "F-43m", "property": "plasma frequency and Fermi velocity", "method": {"name": "r²SCAN", "program": "The DFT code and BoltzTraP2 26.3.1", "known_error": "In our tests on 28 metals, its plasma frequencies missed the measured ones by 13% in the median and were mostly too high, most of all in the magnets Fe and FeSn, at 1.7 and 2.6 times the measured."}, "notes": ["BoltzTraP2 interpolated the bands from 120 irreducible k-points. The sums over the Fermi surface are at 300 K, without spin–orbit coupling. The plasma frequency is Drude's, unscreened. All electrons are taken to have one mean free path λ, which isn't calculated. Correlations that make electrons heavier are left out."], "values": {"plasma_frequency_eV": 5.87, "rms_fermi_velocity_1e5_m_per_s": 6.97, "resistivity_times_mean_free_path_1e-16_ohm_m2": 10.2}, "structure": {"cell": {"a": 6.445}, "sites": [["Sc", "4a", 0, 0, 0], ["Pd", "4c", 0.25, 0.25, 0.25], ["Au", "4d", 0.75, 0.75, 0.75], ["Al", "4b", 0.5, 0.5, 0.5]], "relaxed_in": "r²SCAN", "starting_structure": "a calculated one from the Open Quantum Materials Database"}, "ground_state": {"method": "r²SCAN", "program": "dft", "energy_above_hull_meV_per_atom": 60, "magnetic_order": "none"}, "notes_on_the_results": {"notes": ["On their own k-mesh, these sums have 0.45 states per eV and atom at the Fermi level."]}, "run_times": {"this_property": ["r²SCAN single point with band energies, 3 runs (4 atoms, 9×9×9 k-mesh): from 8 s (bands at 47 k-points) to 13 s (bands at 320 k-points) on 4 vCPUs (AMD EPYC), summing to 31 s.", "BoltzTraP2, band interpolation and Boltzmann transport, 2 runs (4 atoms, 4 bands): 6 s (120 irreducible k-points) and 7 s (47 irreducible k-points) on 4 vCPUs (AMD EPYC).", "Together these used 2.9 vCPU-minutes."]}}